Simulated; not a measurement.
{"formula": "La2PdScO6", "space_group": "C2/m", "property": "a calculation that gave no result", "of": {"calculation": "magnetocrystalline anisotropy", "settings": {"functional": "r2SCAN", "self-consistent": false}}, "method": {"name": "magnetocrystalline anisotropy, for the crystal as relaxed in r²SCAN", "program": "dft"}, "notes": ["The remaining notes are on the crystal's structure and ground state.", "r²SCAN can choose the wrong magnetic order, or give one to a crystal that really has none."], "caution": "The crystal's structure or ground state is in some doubt; see the notes after the results.", "structure": {"cell": {"a": 10.051, "b": 5.572, "c": 5.657, "beta": 123.13}, "sites": [["La", "4i", 0.2538, 0, 0.7693], ["Pd", "2a", 0, 0, 0], ["Sc", "2d", 0, 0.5, 0.5], ["O", "4i", 0.263, 0, 0.3677], ["O", "8j", 0.0613, 0.2477, 0.8151]], "relaxed_in": "r²SCAN", "starting_structure": "a calculated one from the Alexandria database"}, "ground_state": {"method": "r²SCAN", "program": "dft", "energy_above_hull_meV_per_atom": 66, "magnetic_order": "antiferromagnetic"}, "notes_on_the_results": {"notes": ["The anisotropy is not settled, since second variation couldn't be solved, and self-consistent runs alone aren't made for an order of so low a symmetry. The finest k-mesh has 32 points, with a smearing of 0.05 eV.", "The remaining notes are on the crystal's structure and ground state.", "Without a U, the gap in r²SCAN of a compound with moments on an open d shell can be several times too narrow."]}, "run_times": {"this_calculation": ["r²SCAN single point with force-theorem magnetic anisotropy, stopped by an error (20 atoms, 32 k-points, spin-polarised): 39 s on 16 vCPUs (AMD EPYC).", "r²SCAN single point (20 atoms, 32 k-points, spin-polarised): 23 s on 16 vCPUs (AMD EPYC).", "pymatgen, Ewald sums of magnetic dipoles: 2 s on 4 vCPUs (Intel Xeon).", "Together these used 17 vCPU-minutes."]}}